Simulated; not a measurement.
{"formula": "Ca3N2", "space_group": "Pbcn", "property": "spin–orbit splittings at the band edges", "method": {"name": "r²SCAN with spin–orbit coupling", "program": "dft", "known_error": "In our tests on 11 semiconductors with no atom heavier than tellurium, r²SCAN's split-off energies were typically 5% under the measured ones (in Carrier and Wei, arXiv:cond-mat/0403409), while its gaps are usually too narrow, and its spin splittings have had only one test against measurement (Sakano et al., arXiv:1205.3005)."}, "notes": ["The bands, and so the gap, were made self-consistent with spin–orbit coupling, with no atom moved.", "The crystal has an inversion, which with time reversal keeps every level twofold, so no band's spins are split.", "Coordinates of k are in the reciprocal axes of the conventional cell.", "The remaining notes are on the crystal's structure and ground state.", "The gap in r²SCAN is typically 20 to 30% too narrow, by our tests."], "caution": "The crystal's structure or ground state is in some doubt; see the notes after the results.", "structure": {"cell": {"a": 8.899, "b": 6.178, "c": 6.322}, "sites": [["Ca", "4c", 0, 0.0442, 0.25], ["Ca", "8d", 0.1526, 0.3934, 0.6052], ["N", "8d", 0.1121, 0.2473, 0.9687]], "relaxed_in": "r²SCAN", "starting_structure": "a calculated one from the Alexandria database"}, "values": {"r²SCAN_gap_without_the_coupling_eV": 1.8, "r²SCAN_gap_with_the_coupling_eV": 1.8, "valence_top_at": "near k = (0, 0.33, 0)", "conduction_bottom_at": "Γ", "valence_spin_splitting_meV": 0, "valence_spin_splitting_coefficient_α_eV_Å": 0, "conduction_spin_splitting_meV": 0, "conduction_spin_splitting_coefficient_α_eV_Å": 0}, "measured": ["Measured on Ca3N2 (α, anti-bixbyite, Ia-3): band gap 1.55 eV."], "ground_state": {"method": "r²SCAN", "program": "dft", "energy_above_hull_meV_per_atom": 32, "magnetic_order": "none"}, "notes_on_the_results": {"notes": ["Without the coupling, neither edge is a threefold level that lies clear of the other bands, so no split-off energy is given.", "The remaining notes are on the crystal's structure and ground state.", "The crystal lies 32 meV per atom above another structure of this formula, one from the Materials Project in space group Ia-3."]}, "run_times": {"this_property": ["r²SCAN+SOC single point with band energies (20 atoms, 36 k-points, with a search for the band edges over many further k-points): 16 s on 16 vCPUs (AMD EPYC)."]}}